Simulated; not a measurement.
{"formula": "Sr3Au4P2", "space_group": "C2/m", "property": "relaxed structure and formation energy", "method": {"name": "r²SCAN", "program": "dft", "known_error": "On compounds other than oxides and halides in our tests, it missed measured formation enthalpies by 0.06 eV per atom and volumes by 1.6% on average. Its competing phases and elements may have used any of our builds. Put on one zero, their energies agreed within 0.13 meV per atom in nine of ten, but about one magnetic run in fifty ended in another state."}, "notes": ["A learned potential took the relaxation's first steps, and DFT finished it. No distortion of lower symmetry was looked for, except any that an order of spins or orbitals brings, so the crystal may be unstable against one.", "The values with spin–orbit coupling rest on a further run, with no atom moved. All the others leave it out.", "The hull is built from a list of measured and predicted phases of these elements, in the same method. Most of those were relaxed by a learned potential and then loosely by DFT, which in a few left the potential's cell as it was.", "In our tests the cohesive energies of 22 transition metals missed by 0.4 eV per atom on average, and a compound carries its elements' errors in proportion.", "The states at the Fermi level are averaged over about 0.1 eV.", "A label such as Sr1 counts that element's sites, in the structure's order.", "The formation energy is relative to fcc Sr (ferromagnetic in r²SCAN, unlike the real metal; the moments lower that metal by about 8 meV per Sr atom), fcc Au and black P (measured enthalpies usually start from red P or else from white P, which lies higher).", "Our list of phases has no other structure of this formula, so none was compared."], "structure": {"cell": {"a": 11.397, "b": 4.419, "c": 8.865, "beta": 105.41}, "sites": [["Sr", "2a", 0, 0, 0], ["Sr", "4i", 0.335, 0, 0.3402], ["Au", "4i", 0.0566, 0, 0.3763], ["Au", "4i", 0.2828, 0, 0.9277], ["P", "4i", 0.3934, 0, 0.7185]], "relaxed_in": "r²SCAN", "before_relaxation": {"source": "a calculated one from the Alexandria database", "space_group": "C2/m", "cell": {"a": 11.474, "b": 4.458, "c": 8.938, "beta": 105.55}, "sites": [["Sr", "2a", 0, 0, 0], ["Sr", "4i", 0.3351, 0, 0.341], ["Au", "4i", 0.0565, 0, 0.3761], ["Au", "4i", 0.2829, 0, 0.9271], ["P", "4i", 0.3932, 0, 0.7184]]}}, "values": {"formation_energy_eV_per_atom": -0.942, "energy_above_hull_meV_per_atom": 23, "cohesive_energy_eV_per_atom": 3.81, "band_gap_eV": 0.0, "states_at_fermi_level_per_eV_per_atom": 0.17, "unenhanced_sommerfeld_coefficient_mJ_per_K2_per_mol_of_atoms": 0.4, "density_g_per_cm3": 8.58, "volume_Å3_per_atom": 23.91, "magnetic_order": "none", "formation_energy_with_spin_orbit_eV_per_atom": -0.949, "band_gap_with_spin_orbit_eV": 0.0, "states_at_fermi_level_with_spin_orbit_per_eV_per_atom": 0.18, "dimensions_of_bonding": 3, "is_polar": false, "nearest_neighbours_Å": {"Au–P": 2.48, "Sr–Au": 3.23, "Sr–P": 3.24}, "neighbours": {"Sr1": "8 Au (2 at 3.23, 4 at 3.25 and 2 at 3.45 Å) and 4 P at 3.31 Å", "Sr2": "4 P (1 at 3.24, 1 at 3.27 and 2 at 3.35 Å) and 7 Au at 3.26 to 3.33 Å", "Au1": "2 P at 2.48 Å (126° apart), 1 Au at 2.82 Å and 6 Sr at 3.23 to 3.33 Å", "Au2": "1 P at 2.50 Å, 2 Au at 2.76 Å and 6 Sr at 3.25 to 3.55 Å", "P": "3 Au (2 at 2.48 and 1 at 2.50 Å) and 6 Sr at 3.24 to 3.35 Å"}, "lowest_mixture_of_other_formulas": [{"formula": "SrAuP", "space_group": "P6_3/mmc", "share_of_atoms": 0.667, "formation_energy_eV_per_atom": -1.051, "structure_is_from": "the Materials Project"}, {"formula": "SrAu2", "space_group": "Imma", "share_of_atoms": 0.333, "formation_energy_eV_per_atom": -0.793, "structure_is_from": "the Materials Project"}], "energy_above_that_mixture_meV_per_atom": 23}, "notes_on_the_results": {"notes": ["Through its 4 P, each Sr shares edges with 4 Sr, and corners with 12 Sr (Sr–P–Sr 83 to 135°). That count leaves out Au.", "The relaxed crystal is itself among the listed phases, one from Alexandria.", "No lower state came from starting with parallel spins.", "Its electrons could fill whole bands, but these overlap the next by at least 1.88 eV."]}, "run_times": {"relaxation_and_ground_state": ["The learned potential PET-MAD, first guess at the structure, which DFT may not use (9 atoms): 13 s on 4 vCPUs (AMD EPYC).", "r²SCAN single point, 2 runs (9 atoms): 12 s (48 k-points, spin-polarised) and 12 s (180 k-points, light settings) on 4 vCPUs (AMD EPYC).", "r²SCAN single point, 3 runs (9 atoms): from 8 s (180 k-points, spin-polarised, light settings) to 12 s (480 k-points) on 16 vCPUs (AMD EPYC), summing to 28 s.", "r²SCAN relaxation (9 atoms, 200 k-points, 5 steps): 14 s on 16 vCPUs (AMD EPYC).", "r²SCAN single point with band energies (9 atoms, 240 k-points, bands at 264 k-points): 18 s on 16 vCPUs (AMD EPYC).", "r²SCAN single point with density of states (9 atoms, 108 k-points, 864-point k-mesh for the density of states): 9 s on 16 vCPUs (AMD EPYC).", "r²SCAN+SOC single point with density of states (9 atoms, 108 k-points, 864-point k-mesh for the density of states): 38 s on 16 vCPUs (AMD EPYC).", "Together these used 31 vCPU-minutes."]}}